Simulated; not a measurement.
{"formula": "Ca2FeTaO6", "space_group": "P2_1/c", "property": "orbital make-up of the electronic states", "method": {"name": "r²SCAN+U (U = 2.5 eV on Fe), with Löwdin's projections of the states", "program": "our DFT code", "known_error": "In our tests on eleven compounds of Cr to Ni, VASP's U, which acts on other orbitals than our DFT code's, gave the d states 1 to 9 points more of the valence edge, in one made the lowest empty state another band's, and moved the d states' centre up by up to 0.4 eV and the anion's p down by up to 0.6 in the five where those were compared, while another choice of orbitals often changes a share by 10 to 60% of itself."}, "notes": ["Our DFT code projects the states on free atoms' orbitals, made orthogonal by Löwdin's method, and our own script averages over energy, so counts and shares are approximate.", "A shell's centre is the mean energy of the middle 80% of its filled states, over all its element's atoms, and its marks are the means around their 10% and 90% points. Its count includes its share of the bonds, so a formally empty shell has one too.", "What a shell has below the lowest energy that is counted, as in the 2s bands of N, O and F, is left out, so its count can be short.", "Energies are from the valence-band top, and states are counted down to −12 eV. A shell may have gaps between its marks, so its centre is a mean and needn't be a level. Weight in a distant band can pull a mark far out, and the centre too.", "The U lowers the filled states of the shell that it acts on and raises the empty ones, so these figures depend on its size.", "The shares of the highest filled and the lowest empty state are means over any states that are degenerate with them. Those within 0.3 eV can differ, since a flatter band nearby can outweigh that state.", "The rest of the states lies in shells that aren't named, such as most elements' outer s, or in no orbital, as between the atoms. Most metals' empty p shells aren't projected on, so their neighbours' counts and shares take in part of that weight.", "The empty d shell of Ca is projected on for the shares, and not for the counts.", "The d shell of Ca is wide enough to take in part of the neighbours' states, so its weight in the filled states can be too high.", "These states are calculated without spin–orbit coupling, which would split Ta 5d.", "The remaining notes are on the crystal's structure and ground state.", "In our tests on oxides, the gap in r²SCAN with a U missed measured ones by 0.5 eV on average, and was about as often too wide as too narrow.", "r²SCAN+U can choose the wrong magnetic order, or give one to a crystal that really has none."], "caution": "The crystal's structure or ground state is in some doubt; see the notes after the results.", "structure": {"cell": {"a": 5.428, "b": 5.566, "c": 9.441, "beta": 124.91}, "sites": [["Ca", "4e", 0.2371, 0.0486, 0.7486], ["Fe", "2a", 0, 0, 0], ["Ta", "2d", 0.5, 0, 0.5], ["O", "4e", 0.1612, 0.2026, 0.4546], ["O", "4e", 0.2511, 0.7089, 0.4518], ["O", "4e", 0.3417, 0.0272, 0.2523]], "relaxed_in": "r²SCAN+U (U = 2.5 eV on Fe)", "starting_structure": "a guess, made by putting other elements into another crystal's structure, and relaxing or resizing it with learned potentials"}, "values": {"filled_shells": {"Fe 3d": {"electrons_per_atom": 5.6, "centre_eV": -5.53, "lower_mark_eV": -6.6, "upper_mark_eV": -1.6}, "Ta 5d": {"electrons_per_atom": 2.4, "centre_eV": -3.71, "lower_mark_eV": -5.1, "upper_mark_eV": -2.1}, "O 2p": {"electrons_per_atom": 5.1, "centre_eV": -2.24, "lower_mark_eV": -4.5, "upper_mark_eV": -0.6}}, "shares_within_0.3_eV_of_the_valence_band_top_percent": {"O 2p": 80, "Fe 3d": 13, "Ta 5d": 2, "Ca 3d": 1, "the rest": 4}, "shares_within_0.3_eV_of_the_conduction_band_bottom_percent": {"Fe 3d": 84, "O 2p": 7, "Ta 5d": 7, "Ca 3d": 1, "the rest": 1}, "shares_of_the_highest_filled_state_percent": {"O 2p": 82, "Fe 3d": 13, "Ca 3d": 2, "the rest": 3}, "shares_of_the_lowest_empty_state_percent": {"Fe 3d": 82, "Ta 5d": 10, "O 2p": 5, "Ca 3d": 2, "the rest": 1}}, "ground_state": {"method": "r²SCAN+U", "program": "our DFT code", "energy_above_hull_meV_per_atom": 0, "magnetic_order": "antiferromagnetic"}, "notes_on_the_results": {"notes": ["The remaining notes are on the crystal's structure and ground state.", "Learned potentials relaxed some other structures of this formula and put them higher, and DFT didn't calculate them, so one may still be lower."]}, "run_times": {"this_property": ["Our DFT code, r²SCAN+U single point with density of states, 2 runs (40 atoms, 45 k-points, 490-point k-mesh for the density of states, spin-polarised): 2.6 to 2.9 min each on 16 vCPUs (AMD EPYC).", "Of these, the runs added for the analysis of the shells (methods run: r²SCAN+U) used 42 vCPU-minutes.", "Of these, the runs added for the analysis of the band edges (methods run: r²SCAN+U) used 46 vCPU-minutes.", "A calculation may also rest on runs that weren't added for it."]}}